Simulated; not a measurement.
{"formula": "NaErO2", "space_group": "R-3m", "property": "infrared spectrum", "method": {"name": "r²SCAN, from the harmonic vibrations at Γ and the Born charges", "program": "our DFT code", "known_error": "In our tests of r²SCAN on 200 measured infrared and Raman lines of 41 crystals, half of the frequencies were within 1.6% and nine in ten within 7%, soft ones worst, but no intensity was compared with a measurement; none of those tests used our PAW files with 4f in the core."}, "notes": ["By symmetry, the optical modes are A1g + Eg, seen in Raman spectra alone; and 2A2u + 2Eu, seen in infrared spectra alone.", "Only a few kinds of bond are examined in naming a mode's motion, so it may also stretch others.", "The lines are at their harmonic, transverse frequencies. Stability away from Γ wasn't calculated. Intensities are areas, averaged over directions and for a mole of the formula as it's written. A relative one has the largest as 100, and is null where symmetry forbids the line. Brackets give the direction of the field that is absorbed. Only the main shares of the kinetic energy are given.", "The remaining notes are on the crystal's structure and ground state.", "A real form can lie above another if it is made at high pressure or temperature. DFT can also misrank two forms, as r²SCAN puts rutile above anatase, and hcp Co above bcc.", "Er is calculated as trivalent, with its 4f electrons held in the core, so their moment and levels are left out. Its PAW file is pslibrary's, regenerated with an added f projector that was set by agreement with VASP.", "The gap in r²SCAN is usually too narrow, but the 4f levels that are left out, above all Pr's and Tb's, can really lie inside a wide gap, and make the real one narrower still."], "caution": "The crystal's structure or ground state is in some doubt; see the notes after the results.", "structure": {"cell": {"a": 3.356, "c": 16.444}, "sites": [["Na", "3a", 0, 0, 0], ["Er", "3b", 0, 0, 0.5], ["O", "6c", 0, 0, 0.2371]], "relaxed_in": "r²SCAN", "starting_structure": "a measured one from the Crystallography Open Database"}, "values": {"infrared_active_lines": 4, "strongest_line_cm-1": 269, "its_intensity_km_per_mol": 1839, "total_intensity_km_per_mol": 2348, "highest_polar_longitudinal_frequency_cm-1": 563, "lines": [{"frequency_cm-1": 134, "symmetry": "Eu (⊥ c)", "relative_intensity": 0, "raman_active": false, "kinetic_energy": "Na 87%"}, {"frequency_cm-1": 243, "symmetry": "A2u (∥ c)", "relative_intensity": 12, "raman_active": false, "kinetic_energy": "Na 82%"}, {"frequency_cm-1": 269, "symmetry": "Eu (⊥ c)", "relative_intensity": 100, "raman_active": false, "kinetic_energy": "O 86%", "motion": "stretches Er–O"}, {"frequency_cm-1": 364, "symmetry": "A2u (∥ c)", "relative_intensity": 16, "raman_active": false, "kinetic_energy": "O 71%, Er 22%"}, {"frequency_cm-1": 388, "symmetry": "Eg", "relative_intensity": null, "raman_active": true, "kinetic_energy": "O 100%", "motion": "stretches Er–O"}, {"frequency_cm-1": 502, "symmetry": "A1g", "relative_intensity": null, "raman_active": true, "kinetic_energy": "O 100%"}]}, "ground_state": {"method": "r²SCAN", "program": "our DFT code", "energy_above_hull_meV_per_atom": 6, "magnetic_order_without_4f_moments": "none"}, "notes_on_the_results": {"notes": ["The Born charges, as means over directions and each element's atoms, are 1.09 for Na, 3.49 for Er and −2.29 for O. A line's dipole needn't follow from the mean Born charges, since their principal values run from 2.29 to 4.09 for Er.", "The remaining notes are on the crystal's structure and ground state.", "The crystal lies 6 meV per atom above another structure of this formula, a measured one (COD 1533712) in space group C2/c."]}, "run_times": {"this_property": ["Our DFT code, r²SCAN DFPT Γ-point phonons, permittivity and Born charges with their ground state (4 atoms, 196 k-points, 256-point k-mesh for the field's response in a reduced basis, 784-point k-mesh for the sum of the electric susceptibility): 2.4 min on 4 vCPUs (Intel Xeon)."]}}